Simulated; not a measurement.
{"formula": "Ge", "space_group": "P4_32_12", "property": "dielectric response", "method": {"name": "r²SCAN perturbation theory, at 0 K", "program": "dft", "known_error": "In our tests against measurements, in r²SCAN, electronic permittivities of main-group and closed-shell compounds were typically 4% too high (65 crystals), and static ones from 20 to 40 were 16% off (20, mostly measured at room temperature)."}, "notes": ["In our tests on crystals that have gaps under 1.5 eV and no Pb or Bi, the electronic permittivity was up to 40% off.", "The indices and the reflectance, at normal incidence, hold well below the gap and above the vibrations, and the polarisability is by Clausius and Mossotti's relation. A single permittivity is a mean over directions, and the single index and the reflectance follow from the mean electronic permittivity. The principal indices are listed lowest first, and the birefringence is their spread.", "Tensors have x along a and y in the plane of a and b, and a Born tensor is that of the atom at its site's listed position, with a row for each direction of the field. An element's sites are numbered in the structure's order.", "The listed frequencies are harmonic, at Γ and transverse, with each degenerate set given once. Stability away from Γ wasn't calculated.", "The static permittivity is for a cell that keeps its shape, so it leaves out any part from a piezoelectric strain.", "The remaining notes are on the crystal's structure and ground state.", "The measured crystal that matches it was made under high pressure, and may be only metastable at normal pressure.", "A real form can lie above another if it is made at high pressure or temperature. DFT can also misrank two forms, as r²SCAN puts rutile above anatase, and hcp Co above bcc."], "caution": "Some of these results are doubtful; see the notes after them.", "values": {"static_permittivity": 26.7, "electronic_permittivity": 26.3, "ionic_permittivity": 0.45, "refractive_index": 5.12, "principal_refractive_indices": [4.692, 5.327, 5.327], "birefringence": 0.635, "reflectance_below_the_gap": 0.453, "electronic_polarisability_Å3_per_formula_unit": 4.46, "static_permittivity_tensor": [[28.5, 0, 0], [0, 28.5, 0], [0, 0, 23.0]], "electronic_permittivity_tensor": [[28.4, 0, 0], [0, 28.4, 0], [0, 0, 22.0]], "born_charges_e": [{"site": "Ge1", "mean": 0.07, "tensor": [[0.5, -0.02, -0.33], [-0.02, 0.5, 0.33], [-0.29, 0.29, -0.79]]}, {"site": "Ge2", "mean": -0.04, "tensor": [[-0.25, -0.29, 0.24], [-0.1, -0.25, 0.11], [0.49, 0.35, 0.39]]}], "infrared_active_frequencies_cm-1": [83, 90, 91, 137, 156, 184, 223, 223, 244, 268, 271, 274], "permittivity_that_each_adds": [0.03, 0.0, 0.01, 0.33, 0.02, 0.0, 0.0, 0.0, 0.02, 0.02, 0.0, 0.02], "other_optical_frequencies_cm-1": [59, 90, 95, 96, 106, 190, 193, 212, 217, 227, 272, 274, 285], "highest_polar_longitudinal_frequency_cm-1": 274}, "measured": ["Measured on Ge (Fd-3m): electronic permittivity 15.6 (single crystal).", "Measured on Ge (Fd-3m): electronic permittivity 16 (square of refractive index).", "Measured on Ge (cubic, Fd-3m): electronic permittivity 16.", "Measured on Ge (diamond, Fd-3m): highest zone-centre phonon 300.7 cm⁻¹ (single crystal, 298 K, Raman scattering).", "Measured on Ge (diamond type, Fd-3m): highest zone-centre phonon 301 cm⁻¹ (Raman scattering).", "Measured on Ge (Fd-3m): refractive index 4.01 (infrared window data).", "Measured on Ge (amorphous): refractive index 4 (long-wavelength limit).", "Measured on Ge (diamond, Fd-3m): refractive index 4 (300 K).", "Measured on Ge (Fd-3m): static permittivity 16 (n-type).", "Measured on Ge (diamond structure, Fd-3m): static permittivity 16.2 (298 K).", "Measured on Ge (phase not stated): static permittivity 16 (at 35 GHz).", "Measured on Ge (Fd-3m): zone-centre LO phonon 37 meV (300 K).", "Measured on Ge (diamond, Fd-3m): zone-centre LO phonon 298 cm⁻¹ (290 K).", "Measured on Ge (diamond, Fd-3m): zone-centre LO phonon 9.02 THz."], "structure": {"cell": {"a": 5.948, "c": 7.09}, "sites": [["Ge", "4a", 0.0846, 0.0846, 0], ["Ge", "8b", 0.1272, 0.6692, 0.9944]], "relaxed_in": "r²SCAN", "starting_structure": "a measured one from the Crystallography Open Database"}, "ground_state": {"method": "r²SCAN", "program": "dft", "energy_above_hull_meV_per_atom": 177, "magnetic_order": "none"}, "notes_on_the_results": {"notes": ["The k-mesh may be coarse for the vibrations. It wasn't refined further, since a small error in their forces would change the static permittivity by under 4%.", "The least direct gap is only 0.72 eV in r²SCAN, whose gaps are usually too narrow, so the electronic permittivity and the figures that grow with it may be too large. In our tests r²SCAN's ε∞ was 7% above measurement in GaAs, but 29% in Cu₂O, whose band edge has d states.", "Of the 0.45 that the ions add to the mean permittivity, 0.33 comes from the vibration at 137 cm⁻¹ (kinetic energy 100% Ge). The polar vibrations' mean frequency, weighted by what each adds and taken over inverse squares, is 135 cm⁻¹.", "The remaining notes are on the crystal's structure and ground state.", "Another structure of this formula, a measured one (COD 9011999) in space group Fd-3m, lies 176 meV per atom below the crystal.", "At its size, the gap in r²SCAN is typically 20 to 40% too narrow, by our tests, and can be under half the real one."]}, "run_times": {"this_property": ["r²SCAN DFPT Γ-point phonons, permittivity and Born charges with their ground state (12 atoms, 150 k-points, further k-points of its own for the field's response): 1.9 min on 16 vCPUs (AMD EPYC)."]}}